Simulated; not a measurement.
{"formula": "Zr2Ru5ZnB2", "space_group": "P4/mbm", "property": "Bader charges", "method": {"name": "r²SCAN, with Bader's analysis of the density", "program": "our DFT code", "known_error": "In our tests on over 100 crystals, our DFT code's and VASP's mean charges of an element differed by 0.01 e in the median, and by about 0.3 e at most, in perchlorates, where our DFT code's match a calculation with all the electrons."}, "notes": ["Sites are numbered by element in the order of the structure's list, and are given only where an element's atoms differ by 0.05 e or more.", "A Bader charge is not an oxidation state: in a salt it's usually smaller, and in an alloy it also counts how the atoms share the space.", "Our own script averages the atoms' charges, and gives any maximum of the density on a bond between two like atoms of a non-metal or metalloid to those atoms.", "Electrons between the atoms, as in an electride, count as an atom's unless the density has a maximum there."], "structure": {"cell": {"a": 9.291, "c": 3.082}, "sites": [["Zr", "4g", 0.1752, 0.6752, 0], ["Ru", "2c", 0, 0.5, 0.5], ["Ru", "8j", 0.0718, 0.2153, 0.5], ["Zn", "2a", 0, 0, 0], ["B", "4g", 0.3747, 0.8747, 0]], "relaxed_in": "r²SCAN", "starting_structure": "a calculated one from the Alexandria database"}, "values": {"mean_charges_e": {"Zr": 1.7, "Ru": -0.56, "Zn": 0.12, "B": -0.36}, "charges_of_unlike_sites_e": {"Ru1": -0.49, "Ru2": -0.58}, "mean_basin_volumes_Å3": {"Zr": 12.2, "Ru": 16.3, "Zn": 11.8, "B": 7.7}}, "ground_state": {"method": "r²SCAN", "program": "our DFT code", "energy_above_hull_meV_per_atom": 0, "magnetic_order": "none"}, "run_times": {"this_property": ["Our DFT code, r²SCAN single point with Bader charges (20 atoms, 324 k-points): 28 s on 16 vCPUs (AMD EPYC)."]}}